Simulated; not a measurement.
{"formula": "ScFeB4", "space_group": "Pbam", "property": "optical response and colour of a metal", "method": {"name": "r²SCAN", "program": "dft", "known_error": "In our tests on 21 metals, its reflectance near 633 nm missed the measured one by 4 percentage points in the median, but by 19 to 28 in copper, TiN and AuAl₂, and in an earlier test by 38 in VN."}, "notes": ["The spectrum is that of independent particles, without local fields or spin–orbit coupling. The free electrons' damping isn't calculated, but taken as 0.1 eV. The transitions between bands are smeared by 0.1 eV, and their lifetimes, which would smooth peaks and dips, are left out.", "A reflectance is a flat surface's at normal incidence, and the colour is that of its mirror reflection in daylight. They and ε are means over polarisations. The film is free-standing and has that mean ε, and the sunlight is AM1.5G. The sphere is far smaller than the wavelength, and a value for a range is a mean over photon energy.", "The lowest plasmon is taken as the first energy at which ε₁ rises through zero with an ε₂ under 2, or under 5 if that zero is sharp. The strongest peak of energy loss can lie far higher. Over 8 eV ε₁ often grazes zero, so the plasmon can be many eV wide, and another zero could have counted. Its energy hasn't been tested against measurement."], "structure": {"cell": {"a": 5.748, "b": 11.096, "c": 3.22}, "sites": [["Sc", "4g", 0.1286, 0.1499, 0], ["Fe", "4g", 0.1345, 0.4108, 0], ["B", "4h", 0.0226, 0.6932, 0.5], ["B", "4h", 0.1136, 0.5477, 0.5], ["B", "4h", 0.1356, 0.969, 0.5], ["B", "4h", 0.2118, 0.8148, 0.5]], "relaxed_in": "r²SCAN", "starting_structure": "a calculated one from the Materials Project"}, "values": {"unscreened_plasma_energy_of_free_electrons_eV": 2.68, "least_unscreened_plasma_energy_over_polarisations_eV": 2.53, "polarisation_of_plasmon_and_onset": "along b", "lowest_plasmon_eV": 22.79, "interband_onset_eV": null, "reflectance_percent": {"450 nm": 44, "550 nm": 43, "633 nm": 48, "650 nm": 48}, "permittivity_at_633_nm": {"ε1": 5.2, "ε2": 17}, "interband_ε2": {"0.5 eV": 47, "0.75 eV": 34, "1 eV": 20, "1.25 eV": 20, "1.5 eV": 19, "2 eV": 17, "3 eV": 15, "5 eV": 11}, "colour_CIELAB": {"L*": 72, "a*": 2, "b*": 0, "C*": 2}, "sunlight_absorbed_by_an_opaque_piece_percent": 51, "daylight_through_a_10_nm_film_percent": 29, "width_of_hyperbolic_range_eV": 0.0, "absorption_of_a_small_sphere_in_water_um2_per_um3": {"400 to 700 nm": 13, "700 to 1350 nm": 5.6}, "mean_interband_ε2_from_800_to_2500_nm": 26}, "ground_state": {"method": "r²SCAN", "program": "dft", "energy_above_hull_meV_per_atom": 0, "magnetic_order": "none"}, "notes_on_the_results": {"notes": ["The free electrons' plasma energy is 2.68 eV (2.7 along a, 2.8 along b and 2.5 along c). The plasmon is given for light polarised along b, where the crystal conducts best. That polarisation's ε₁ first rises through zero at 1.07 eV, but with an ε₂ of 20 that is too damped to count as a plasmon. The lowest zero that is sharp, or has little loss, is the plasmon at 22.79 eV.", "For light polarised along b, the ε₂ of the transitions between bands is already over 1 at 0.3 eV, the lowest energy that is looked at, so no onset is given. A clear window, in which it stays under 1 just above the plasmon, is looked for only where the plasmon lies under 5 eV.", "At 633 nm, depending on the polarisation, it reflects 46% along a, 47% along b and 50% along c, a contrast of 4 points.", "The absorption of a small sphere of it in water has no strong, clear peak between 0.5 and 5 eV, but rises to 46 μm² per μm³ by 5 eV. The sphere's plasmon needs ε₁ near −3.5 and a small ε₂.", "From 5.44 eV to 7.42 eV, ε₁ is negative for one polarisation and positive for another, and that is the widest of several such stretches. But to count as hyperbolic it has to be larger in size than ε₂ in both, and no such range is 0.05 eV wide. Within that stretch it comes nearest at 6.52 eV, where ε is 1.1 + 4.8i along a, 1.3 + 4.9i along b and −1.4 + 5.8i along c."]}, "run_times": {"this_property": ["r²SCAN single point with independent-particle optics (24 atoms, 288 k-points, 113 empty bands): 9.2 min on 16 vCPUs (AMD EPYC)."]}}